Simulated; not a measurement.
{"formula": "KNaLaBiO5", "space_group": "P4/nmm", "property": "refractive index and optical absorption", "method": {"name": "r²SCAN by independent particles, moved to HSE06's gap, without excitons, local fields, phonons or spin–orbit coupling", "program": "dft", "known_error": "In our tests on 54 crystals with direct gaps over 1.2 eV, it missed the refractive index measured below the gap by 3% on average, while Abbe numbers were about a quarter too high, and absorption near the edge was often only half the measured."}, "notes": ["If p, d or f levels of Bi form a band edge, spin–orbit coupling mixes them, which can brighten a weak or forbidden transition, though not one that parity forbids, and can shrink the spread between polarisations. r²SCAN misplaces the f levels of La, so the transitions from or to them are unreliable.", "The onsets share the error of HSE06's gap. In our tests on 150 semiconductors to which it gave 1 to 4 eV, HSE06 missed the measured gap by 0.3 eV on average, and was up to about 1 eV too narrow in ionic ones.", "The remaining notes are on the crystal's structure and ground state.", "The gap in r²SCAN is typically 20 to 30% too narrow, by our tests."], "values": {"refractive_index_at_long_wavelengths": 1.91, "electronic_permittivity": 3.64, "refractive_index_at_589_nm": 1.99, "refractive_index_at_589_nm_by_polarisation": {"across c": 1.99, "along c": 1.97}, "birefringence_at_long_wavelengths": 0.013, "birefringence_at_589_nm": 0.016, "abbe_number": 13, "onset_of_direct_absorption_at_1_per_μm_eV": 2.93, "onset_above_band_gap_eV": 0.18, "onset_of_direct_absorption_at_10_per_μm_eV": 3.58, "direct_absorption_at_589_nm_per_μm": 0, "efficiency_of_an_ideal_solar_cell_0.5_μm_thick_by_direct_absorption_percent": 5.1}, "structure": {"origin_choice": 2, "cell": {"a": 5.907, "c": 8.545}, "sites": [["K", "2a", 0.75, 0.25, 0], ["Na", "2c", 0.25, 0.25, 0.2364], ["La", "2b", 0.75, 0.25, 0.5], ["Bi", "2c", 0.25, 0.25, 0.7432], ["O", "2c", 0.25, 0.25, 0.9763], ["O", "8j", 0.0127, 0.0127, 0.6711]], "relaxed_in": "r²SCAN", "starting_structure": "a calculated one from the Open Quantum Materials Database"}, "ground_state": {"method": "r²SCAN", "program": "dft", "energy_above_hull_meV_per_atom": 22, "magnetic_order": "none"}, "notes_on_the_results": {"notes": ["Every transition is moved up by 0.86 eV, which makes the least direct gap 2.75 eV, as in HSE06. That is also its band gap.", "The transition across r²SCAN's least direct gap, at Γ, is forbidden or nearly so: its Kane energy 2|p|²/m is under 0.01 eV. The first transition at that point whose mean Kane energy is 1 eV or more lies 0.16 eV higher.", "Some polarisation reaches 1 per μm at 2.92 eV, and at 3.21 eV all of them do, a spread of 0.30 eV. By axis, it is first reached at 2.92 eV across c and 3.21 eV along c.", "Up to 10 eV, the mean ε₂, smoothed by 0.1 eV, has peaks of 2.5 at 4.3 eV, 4.5 at 7.0 eV and 4.5 at 8.8 eV.", "Sunlight (AM1.5G) offers 3.5 mA/cm² above the band gap of 2.75 eV, of which a film 500 nm thick on a mirror, with no reflection at its front, absorbs 2.3. With only the radiative loss of a perfect absorber with that gap, a film's efficiency would be 5.1%."]}, "run_times": {"this_property": ["HSE06 single point (18 atoms, 32 k-points): 22 s on 16 vCPUs (Intel Xeon).", "r²SCAN single point with independent-particle optics (18 atoms, 64 k-points, 159 bands, k·p interpolation between the k-points): 1.7 min on 4 vCPUs (Intel Xeon).", "r²SCAN single point with independent-particle optics (18 atoms, 64 k-points, 1 k-point for the optics, 52 empty bands): 8 s on 4 vCPUs (AMD EPYC).", "Together these used 13 vCPU-minutes."]}}